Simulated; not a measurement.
{"formula": "Ca2CrNbO6", "space_group": "Fm-3m", "property": "altermagnetism and spin splitting", "method": {"name": "r²SCAN+U (U = 1 eV on Cr)", "program": "dft", "known_error": "Its classing of a given order agreed with a second analysis for all 137 antiferromagnets in our tests, so it is as sure as the calculated order and structure."}, "notes": ["These values belong to the calculated collinear order, which may well not be the real one, and another order would have others.", "The remaining notes are on the crystal's structure and ground state.", "In our tests on oxides, the gap in r²SCAN with a U missed measured ones by 0.5 eV on average, and was about as often too wide as too narrow.", "r²SCAN+U can choose the wrong magnetic order, or give one to a crystal that really has none."], "values": {"is_altermagnet": false, "largest_spin_moment_within_a_sphere_μB": 2.3}, "structure": {"cell": {"a": 7.784}, "sites": [["Ca", "8c", 0.25, 0.25, 0.25], ["Cr", "4a", 0, 0, 0], ["Nb", "4b", 0.5, 0.5, 0.5], ["O", "24e", 0.2486, 0, 0]], "relaxed_in": "r²SCAN+U (U = 1 eV on Cr)", "starting_structure": "a calculated one from the Alexandria database"}, "ground_state": {"method": "r²SCAN+U", "program": "dft", "energy_above_hull_meV_per_atom": 82, "magnetic_order": "antiferromagnetic"}, "notes_on_the_results": {"notes": ["In the calculated order, spins are opposed in 2/3 of the Cr–Cr pairs at 5.50 Å and in none at 7.78 Å. The real crystal's pattern can be another.", "It isn't an altermagnet, since a translation takes one spin's atoms to the other's, which makes the two spins' bands the same at every k-point. None of the orders that were searched is one.", "The remaining notes are on the crystal's structure and ground state.", "The crystal lies 82 meV per atom above another structure of this formula, one from our own calculations in space group P2_1/c."]}}